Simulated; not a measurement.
{"formula": "CsBa2(N3)5", "space_group": "Pnma", "property": "band gap", "method": {"name": "HSE06, without phonons or spin–orbit coupling, but for the values that name the coupling", "program": "dft", "known_error": "In our tests on crystals other than halides to which it gave 4 to 6 eV, HSE06 missed 14 measured band gaps by 0.4 eV on average, nearly always too narrow, and 28 edges of absorption by as much, either way."}, "notes": ["The remaining notes are on the crystal's structure and ground state.", "r²SCAN makes azides too stable beside N₂. So an azide can seem stable though the real one would release energy by giving off N₂."], "values": {"band_gap_eV": 5.19, "gap_type": "direct", "valence_top_at": "Γ", "conduction_bottom_at": "Γ", "least_direct_gap_eV": 5.19, "band_gap_with_spin_orbit_eV": 5.19}, "structure": {"cell": {"a": 12.886, "b": 10.988, "c": 8.915}, "sites": [["Cs", "4c", 0.0163, 0.25, 0.1105], ["Ba", "8d", 0.1779, 0.0109, 0.5536], ["N", "4c", 0.0838, 0.25, 0.5306], ["N", "4c", 0.2097, 0.25, 0.8406], ["N", "4c", 0.2489, 0.25, 0.2876], ["N", "4c", 0.4083, 0.25, 0.0404], ["N", "4c", 0.4958, 0.25, 0.0039], ["N", "8d", 0.0233, 0.5042, 0.3182], ["N", "8d", 0.0641, 0.5375, 0.2072], ["N", "8d", 0.1055, 0.5672, 0.0965], ["N", "8d", 0.2088, 0.1431, 0.8413], ["N", "8d", 0.2517, 0.6433, 0.7876]], "relaxed_in": "r²SCAN", "starting_structure": "a measured one from the Crystallography Open Database"}, "ground_state": {"method": "r²SCAN", "program": "dft", "energy_above_hull_meV_per_atom": 43, "band_gap_eV": 4.35, "magnetic_order": "none"}, "notes_on_the_results": {"notes": ["Spin–orbit coupling doesn't change the gap in r²SCAN on this structure, and so is taken not to change HSE06's."]}, "run_times": {"this_property": ["HSE06 single point with band energies (72 atoms, 4 k-points, bands at 6 k-points): 70 s on 32 vCPUs (Intel Xeon).", "r²SCAN+SOC single point with band energies (72 atoms, 12 k-points, with a search for the band edges over many further k-points): 1.9 min on 16 vCPUs (Intel Xeon).", "Together these used 67 vCPU-minutes.", "Of these, the runs added for a study of the band edges with spin–orbit coupling (methods run: r²SCAN+SOC) used 30 vCPU-minutes.", "A calculation may also rest on runs that weren't added for it."]}}